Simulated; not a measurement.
{"formula": "Bi6Cr2O15", "space_group": "Ccc2", "property": "surface energy and band edges", "of": {"face": "(1 0 0)", "termination": "half a plane of O, with O at 0.29 Å beneath it as cut"}, "method": {"name": "r²SCAN on a slab, with HSE06 for the band edges that are marked so", "program": "dft", "known_error": "In our tests on ten faces, ionisation energies were on average 0.4 eV off in HSE06 and 0.8 in r²SCAN, and up to 1.1 and 1.7 too low (MgO), and seven faces' affinities 0.3 and 0.4 eV off on average, and up to 0.9 and 1.2; the surface energy is untested."}, "notes": ["The band edges are the crystal's own, and leave out the face's states in the gap.", "The cut leaves half of one plane on each side, and a face that ends in a whole plane can have very different values.", "The slab is bare and stoichiometric. A learned potential (PET-OMat) chose its cut and starting positions, from which r²SCAN relaxed it, with its middle held. A reconstruction may have been missed."], "caution": "Some of these results are doubtful; see the notes after them.", "structure": {"cell": {"a": 12.466, "b": 19.912, "c": 5.921}, "sites": [["Bi", "8d", 0.0993, 0.2015, -0.0005], ["Bi", "8d", 0.1081, 0.0642, 0.3989], ["Bi", "8d", 0.1817, 0.4326, 1], ["Cr", "8d", 0.131, 0.3378, 0.5285], ["O", "4a", 0, 0, 0.2231], ["O", "8d", 0.0104, 0.1568, 0.2768], ["O", "8d", 0.0493, 0.275, 0.5871], ["O", "8d", 0.0679, 0.4088, 0.5349], ["O", "8d", 0.1555, 0.097, 0.0517], ["O", "8d", 0.1867, 0.3279, 0.2794], ["O", "8d", 0.2245, 0.3408, 0.7301], ["O", "8d", 0.2478, 0.4982, 0.2642]], "relaxed_in": "r²SCAN", "starting_structure": "a calculated one from the Materials Project", "slab": {"atoms": 138, "thickness_A": 18.7, "surface_cell": {"a": 5.92, "b": 19.91, "gamma": 90.0}}}, "values": {"surface_energy_J_per_m2": 0.62, "ionisation_energy_eV": 6.94, "electron_affinity_eV": 4.41, "ionisation_energy_hse06_eV": 7.46, "electron_affinity_hse06_eV": 4.03, "gap_at_face_eV": 1.68, "filled_surface_states_above_valence_top_eV": 0.67, "empty_surface_states_below_conduction_bottom_eV": 0.18, "tensile_surface_stress_averaged_over_directions_N_per_m": -0.1, "outer_atoms_move_out_from_slab_middle_A": {"O": -2.12}}, "ground_state": {"method": "r²SCAN", "program": "dft", "energy_above_hull_meV_per_atom": 0, "magnetic_order": "none"}, "notes_on_the_results": {"notes": ["Relaxing moves O atoms by up to 2.1 Å, so the values are of a face that has rearranged, and may no longer end as it was cut.", "The cut breaks 6.8 Bi–O (2.13 to 2.33 Å) bonds per nm², besides 3.4 Bi–O (2.84 Å) contacts, for the two new faces together.", "The values leave out spin–orbit coupling, which takes the crystal's gap from 2.53 to 2.57 eV, and can move both band edges.", "Another cut of this face gives 0.66 J/m².", "The remaining notes are on the crystal's structure and ground state.", "Without spin–orbit coupling, a wide gap in r²SCAN of an oxide of Bi is typically within about 10% of the measured edge of absorption."]}, "run_times": {"this_property": ["The learned potential PET-OMat, first guess at the structure, which DFT may not use (46 atoms): 10 s on 4 vCPUs (AMD EPYC).", "The learned potential PET-OMat, screening and relaxations of candidate slabs, 4 runs: from 5.4 min (at most 128 atoms, 1 face) to 18 min (at most 200 atoms, 9 faces) on 16 vCPUs, summing to 42 min.", "r²SCAN relaxation in a fixed cell, 8 runs (cell with vacuum): from 50 s (46 atoms, 6 k-points, 9 steps) to 5.4 min (138 atoms, 3 k-points, 12 steps) on 16 vCPUs, summing to 18 min.", "r²SCAN single point, 15 runs: from 17 s (92 atoms, 3 k-points, cell with vacuum) to 3.5 min (138 atoms, 8 k-points, cell with vacuum) on 16 vCPUs (Intel Xeon), summing to 19 min.", "r²SCAN single point with band energies, 4 runs (8 k-points, cell with vacuum): from 3.0 min (92 atoms, bands at 18 k-points) to 7.2 min (138 atoms, bands at 14 k-points) on 16 vCPUs (Intel Xeon), summing to 21 min.", "r²SCAN single point with band energies, 2 runs (46 atoms, bands at 1 k-point): 44 s (12 k-points) and 52 s (16 k-points) on 4 vCPUs (Intel Xeon).", "HSE06 single point with band energies (46 atoms, 16 k-points, bands at 2 k-points): 84 s on 32 vCPUs (AMD EPYC).", "HSE06 single point, 4 runs (cell with vacuum): from 3.1 min to 7.0 min (both of those: 92 atoms, 3 k-points) on 16 vCPUs (Intel Xeon), summing to 20 min.", "Together these used 33 vCPU-hours.", "These runs were for 4 cuts of its faces together."]}}